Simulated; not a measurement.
{"material": "amorphous SiO₂/largely crystalline HfO₂ with an oxide layer of 50% Ba and 50% Th", "family": "dipole layers between amorphous silica and largely crystalline hafnia", "design": {"dopant": "Ba", "codopant": "Th", "share": 50}, "added_cations_1e14_per_cm2": {"Ba": 3.63, "Th": 3.63}, "method": "Learned potentials made this structure. NEP89 quenched the two films, and PET-MAD relaxed them, and then, with every mass set to 25 u, melted the middle of the stack at 5000 K, held it at 3200 K for 4.5 ps, cooled it to 1400 K in 9 ps and then to 100 K, and relaxed it. r²SCAN at 500 eV (PAW, Γ point, dipole correction) then relaxed it for up to 12 steps, towards 0.12 eV/Å. Atoms tagged 0 stayed where the potentials put them, and those tagged 2 moved as one body. The undoped stacks' and crystalline oxides' values were calculated beforehand in the DFT code, with the same PAW files. A threshold shift is the vacuum step of a blank, which is the same stack with a layer of HfO₂, less this stack's.", "check_against_measurements": "This method missed its check: for six elements, differences between mean shifts were 0.32 V off, where 0.25 was allowed and predicting no change gives 0.44. That supports a large change's direction, and not its size. The other quantities are unchecked. No measured shift was compared for Ba. No measured shift was compared for Th.", "limits": "There is no silicon channel, gate metal or fixed charge, and the layer was put at the interface by hand. The potentials have no explicit long-range electrostatics. PET-MAD's energies favour large dipoles more than r²SCAN's do, so it probably exaggerates differences between layers. The slab's free faces can set its gap. The melt's height is fixed by an assumed volume for each oxide, which the added thickness mostly repeats.", "note": "This is one small glass. Its step scatters from glass to glass by 0.6 to 1.2 V, depending on the layer, so only the mean of many is a prediction. A state's shares are as the DFT code divides it among the atoms, and another division would give other shares.", "zero_of_the_shifts": "The blank only adds HfO₂ to HfO₂, which should shift nothing, yet its vacuum step lies 0.26 ± 0.05 V from that of the stack with no layer, for an unknown cause. So the zero of these shifts is unsure by about that much, and those from the blank were mostly more negative than the measured ones.", "threshold_shift_of_all_cells_V": {"mean": -1.018, "standard_error": 0.074, "cells": 128, "mean_from_the_stack_with_no_layer": -0.753}, "r2SCAN": {"vacuum_step_hafnia_less_silica_eV": 0.083, "slab_gap_eV": 3.943, "highest_filled_state_shares": {"Si": 0.0, "O": 0.9, "Hf": 0.01, "Ba": 0.01, "Th": 0.08}, "lowest_empty_state_shares": {"Si": 0.17, "O": 0.68, "Hf": 0.01, "Ba": 0.12, "Th": 0.02}, "threshold_shift_V": -1.935, "largest_force_left_eV_per_angstrom": 0.09, "dopants": {"Ba": {"effective_coordination_number": 5.05, "oxygen_bond_angstrom": 2.727, "share_of_its_oxygens_on_Si": 0.39, "share_of_its_oxygens_on_Hf": 0.44}, "Th": {"effective_coordination_number": 5.64, "oxygen_bond_angstrom": 2.357, "share_of_its_oxygens_on_Si": 0.12, "share_of_its_oxygens_on_Hf": 0.62}}, "Si_O_Si_bridges": 46, "oxygens_on_one_Si": 4, "O_O_bonds": 0}, "structure_from_the_learned_potentials": {"cell_angstrom": [10.5, 10.5, 30.0], "elements": "Si Si Si O O O O O Si O O O O O O O O O Si O Si O O O Si O O O O O Si O Si O O Si Si O Si Si Si O O O Si O O O Si O O Si O Si Si O O O O O O O O Si O O O Si Si O Si Si Hf O O Hf Hf O Hf O O O O O O Hf O Hf O Hf Hf O O Hf Hf O O O O Hf O O Hf O O O O Hf Hf Hf O Hf O O O O O Hf O O O O O Hf O Hf Hf O Hf O O O Hf O Hf O O O O O Hf O O O Ba O Th Ba O O Ba O Th O O O Ba Th Th O O O O O", "tags": "10100011001001011011010010101011010110001111011001101101000110010101100012212221222112122222121212221112112111221111212111212122111122222121112111111111111111111111", "positions_angstrom": [[4.281, 8.295, 12.677], [5.356, 6.507, 6.008], [5.567, 1.508, 9.301], [4.18, 5.397, 5.847], [1.628, 4.806, 5.775], [1.114, 8.47, 7.942], [4.858, 2.353, 10.49], [5.873, 2.661, 15.492], [8.049, 5.33, 6.22], [6.78, 2.412, 8.672], [8.723, 3.349, 11.778], [6.089, 2.103, 6.156], [2.906, 4.525, 8.071], [9.29, 0.897, 12.543], [0.042, 10.028, 6.143], [8.94, 1.47, 10.044], [4.868, 6.73, 12.533], [6.75, 5.894, 5.414], [2.993, 5.588, 9.273], [7.787, 8.851, 11.176], [1.043, 8.726, 6.35], [5.516, 8.07, 9.904], [2.514, 9.02, 5.79], [9.442, 9.755, 8.476], [0.03, 1.779, 9.655], [4.476, 9.098, 7.694], [3.049, 8.492, 11.622], [7.927, 3.803, 6.728], [1.039, 9.906, 12.856], [8.487, 1.21, 6.925], [9.733, 4.193, 10.851], [0.885, 1.934, 13.648], [0.017, 8.71, 9.1], [0.044, 5.0, 12.005], [3.513, 2.834, 6.134], [0.448, 0.931, 12.512], [8.358, 1.771, 11.551], [0.571, 7.324, 5.689], [4.574, 1.642, 6.507], [4.758, 7.742, 8.528], [5.296, 2.499, 12.036], [0.878, 1.198, 10.929], [6.112, 0.113, 9.899], [4.386, 1.732, 13.09], [0.358, 5.767, 6.128], [0.212, 3.377, 9.859], [0.807, 9.156, 10.409], [5.62, 6.753, 7.59], [9.351, 6.058, 8.654], [1.673, 5.792, 10.206], [8.848, 5.106, 9.865], [4.083, 9.208, 6.113], [4.178, 5.228, 10.337], [1.4, 5.843, 11.801], [9.804, 0.37, 7.347], [9.713, 7.381, 9.485], [4.896, 7.964, 5.389], [0.142, 5.61, 7.749], [4.504, 1.344, 8.112], [6.812, 1.781, 12.086], [5.218, 4.105, 12.437], [0.369, 1.413, 8.052], [4.37, 0.25, 5.689], [4.282, 5.327, 11.941], [9.456, 5.36, 5.393], [0.912, 7.309, 12.335], [3.315, 7.041, 8.694], [1.472, 8.753, 11.8], [6.335, 9.229, 10.748], [8.207, 6.273, 7.54], [3.06, 4.377, 6.448], [7.349, 2.369, 7.136], [4.742, 9.882, 17.509], [9.966, 5.129, 24.555], [6.469, 7.936, 24.611], [8.234, 0.086, 20.417], [1.219, 9.087, 24.18], [9.968, 10.379, 24.556], [8.216, 3.837, 24.184], [8.84, 4.846, 14.744], [1.218, 7.617, 22.789], [1.216, 5.093, 22.597], [2.966, 5.13, 24.551], [7.67, 0.453, 14.748], [3.743, 0.477, 15.985], [2.968, 1.254, 23.081], [4.449, 1.202, 18.776], [8.22, 9.086, 24.184], [6.464, 2.687, 24.611], [6.467, 1.25, 23.086], [1.217, 3.837, 24.179], [8.215, 2.366, 22.798], [6.16, 4.09, 19.283], [2.968, 6.504, 23.081], [7.994, 4.858, 20.131], [4.726, 10.343, 22.598], [1.478, 6.512, 15.682], [2.968, 7.94, 24.606], [4.723, 5.094, 22.599], [4.718, 3.837, 24.181], [3.202, 3.966, 20.337], [9.865, 8.177, 17.511], [1.316, 0.016, 20.444], [8.218, 7.616, 22.795], [5.871, 8.876, 16.192], [9.836, 0.889, 16.262], [8.217, 5.09, 22.601], [2.703, 7.714, 19.323], [9.738, 7.507, 19.378], [2.812, 2.533, 19.0], [4.72, 7.618, 22.793], [9.965, 1.251, 23.084], [0.796, 8.732, 19.808], [1.288, 1.088, 18.694], [5.456, 9.281, 19.279], [6.489, 6.129, 20.956], [8.217, 10.341, 22.601], [5.914, 2.583, 17.476], [6.467, 5.127, 24.558], [10.022, 0.837, 20.99], [2.9, 6.398, 20.968], [8.684, 5.89, 18.573], [1.216, 10.343, 22.597], [9.879, 2.326, 18.246], [9.971, 7.939, 24.607], [4.694, 0.083, 20.504], [4.721, 9.087, 24.182], [1.215, 2.366, 22.79], [1.312, 5.039, 20.434], [3.082, 9.298, 20.513], [6.489, 0.972, 20.946], [9.948, 6.017, 20.905], [6.469, 6.501, 23.085], [4.718, 2.368, 22.792], [9.967, 6.502, 23.083], [6.468, 10.377, 24.56], [2.969, 10.38, 24.55], [8.914, 3.18, 19.815], [2.966, 2.69, 24.605], [5.457, 9.33, 12.199], [4.796, 5.295, 20.25], [2.934, 1.292, 20.903], [9.968, 2.689, 24.608], [10.397, 3.521, 16.628], [1.387, 9.44, 15.727], [3.827, 3.344, 17.469], [8.746, 2.65, 15.169], [4.031, 6.615, 16.126], [4.229, 6.447, 18.752], [8.773, 0.561, 18.59], [8.417, 7.094, 12.902], [2.731, 5.251, 12.55], [10.0, 6.026, 16.301], [9.031, 7.976, 15.114], [6.349, 0.654, 17.142], [0.969, 3.538, 19.169], [2.77, 2.865, 15.069], [8.294, 9.689, 16.599], [5.522, 0.345, 14.592], [8.335, 8.686, 20.058], [3.08, 8.637, 17.548], [1.188, 6.358, 18.908], [3.888, 8.65, 14.166], [7.939, 2.883, 17.259]]}, "structure_after_r2SCAN": {"cell_angstrom": [10.5, 10.5, 30.0], "elements": "Si Si Si O O O O O Si O O O O O O O O O Si O Si O O O Si O O O O O Si O Si O O Si Si O Si Si Si O O O Si O O O Si O O Si O Si Si O O O O O O O O Si O O O Si Si O Si Si Hf O O Hf Hf O Hf O O O O O O Hf O Hf O Hf Hf O O Hf Hf O O O O Hf O O Hf O O O O Hf Hf Hf O Hf O O O O O Hf O O O O O Hf O Hf Hf O Hf O O O Hf O Hf O O O O O Hf O O O Ba O Th Ba O O Ba O Th O O O Ba Th Th O O O O O", "tags": "10100011001001011011010010101011010110001111011001101101000110010101100012212221222112122222121212221112112111221111212111212122111122222121112111111111111111111111", "positions_angstrom": [[4.384, 8.239, 12.612], [5.356, 6.507, 6.008], [5.586, 1.476, 9.3], [4.18, 5.397, 5.847], [1.628, 4.806, 5.775], [1.114, 8.47, 7.942], [4.882, 2.275, 10.515], [6.285, 2.477, 15.396], [8.049, 5.33, 6.22], [6.78, 2.412, 8.672], [8.83, 3.32, 11.783], [6.089, 2.103, 6.156], [2.906, 4.525, 8.071], [9.418, 0.855, 12.446], [0.042, 10.028, 6.143], [9.001, 1.495, 9.998], [4.996, 6.69, 12.403], [6.75, 5.894, 5.414], [3.026, 5.579, 9.273], [7.876, 8.835, 11.121], [1.043, 8.726, 6.35], [5.569, 8.056, 9.869], [2.514, 9.02, 5.79], [9.442, 9.755, 8.476], [0.09, 1.806, 9.635], [4.476, 9.098, 7.694], [3.168, 8.496, 11.53], [7.927, 3.803, 6.728], [1.223, 9.944, 12.8], [8.487, 1.21, 6.925], [9.804, 4.202, 10.853], [0.932, 2.003, 13.537], [0.017, 8.71, 9.1], [0.112, 5.031, 11.991], [3.513, 2.834, 6.134], [0.576, 0.93, 12.434], [8.447, 1.754, 11.516], [0.571, 7.324, 5.689], [4.574, 1.642, 6.507], [4.758, 7.742, 8.528], [5.372, 2.447, 12.045], [0.987, 1.198, 10.852], [6.172, 0.079, 9.847], [4.518, 1.69, 13.138], [0.358, 5.767, 6.128], [0.286, 3.4, 9.852], [0.832, 9.122, 10.406], [5.62, 6.753, 7.59], [9.351, 6.058, 8.654], [1.718, 5.794, 10.202], [8.885, 5.083, 9.861], [4.083, 9.208, 6.113], [4.246, 5.18, 10.269], [1.494, 5.84, 11.804], [9.804, 0.37, 7.347], [9.714, 7.38, 9.472], [4.896, 7.964, 5.389], [0.142, 5.61, 7.749], [4.504, 1.344, 8.112], [6.906, 1.744, 12.047], [5.325, 4.071, 12.379], [0.369, 1.413, 8.052], [4.37, 0.25, 5.689], [4.381, 5.284, 11.874], [9.456, 5.36, 5.393], [1.057, 7.319, 12.343], [3.315, 7.041, 8.694], [1.596, 8.754, 11.759], [6.418, 9.199, 10.709], [8.207, 6.273, 7.54], [3.06, 4.377, 6.448], [7.349, 2.369, 7.136], [5.207, 9.582, 17.361], [10.493, 4.727, 24.416], [6.996, 7.534, 24.471], [8.758, -0.259, 20.293], [1.747, 8.685, 24.04], [10.495, 9.977, 24.417], [8.744, 3.434, 24.045], [9.188, 4.673, 14.724], [1.745, 7.215, 22.65], [1.743, 4.691, 22.458], [3.494, 4.727, 24.411], [8.071, 0.234, 14.64], [4.146, 0.251, 15.931], [3.495, 0.852, 22.941], [4.97, 0.871, 18.67], [8.747, 8.684, 24.044], [6.992, 2.284, 24.472], [6.994, 0.848, 22.947], [1.744, 3.435, 24.039], [8.742, 1.964, 22.658], [6.662, 3.716, 19.142], [3.496, 6.101, 22.941], [8.529, 4.512, 20.035], [5.253, 9.94, 22.459], [1.952, 6.119, 15.56], [3.496, 7.537, 24.467], [5.25, 4.692, 22.46], [5.245, 3.435, 24.042], [3.696, 3.6, 20.237], [10.322, 7.864, 17.409], [1.842, -0.372, 20.306], [8.746, 7.214, 22.655], [6.291, 8.652, 15.95], [10.326, 0.647, 16.143], [8.744, 4.688, 22.461], [3.208, 7.322, 19.17], [10.241, 7.17, 19.269], [3.313, 2.153, 18.927], [5.248, 7.216, 22.653], [10.493, 0.849, 22.944], [1.332, 8.337, 19.694], [1.805, 0.7, 18.553], [6.072, 8.997, 19.071], [6.994, 5.747, 20.813], [8.744, 9.939, 22.462], [6.39, 2.326, 17.382], [6.994, 4.725, 24.418], [10.556, 0.466, 20.842], [3.408, 6.03, 20.814], [9.179, 5.552, 18.46], [1.743, 9.94, 22.457], [10.351, 1.996, 18.087], [10.498, 7.537, 24.468], [5.245, -0.29, 20.354], [5.249, 8.685, 24.042], [1.743, 1.964, 22.65], [1.818, 4.669, 20.288], [3.64, 8.925, 20.307], [7.015, 0.614, 20.822], [10.452, 5.636, 20.766], [6.996, 6.099, 22.945], [5.246, 1.966, 22.652], [10.494, 6.1, 22.943], [6.995, 9.975, 24.42], [3.496, 9.978, 24.41], [9.405, 2.825, 19.674], [3.493, 2.287, 24.465], [5.554, 9.296, 12.16], [5.304, 4.918, 20.102], [3.451, 0.902, 20.77], [10.495, 2.287, 24.469], [10.918, 3.261, 16.449], [1.842, 9.106, 15.669], [4.301, 3.033, 17.415], [9.252, 2.428, 15.013], [4.526, 6.329, 15.95], [4.753, 6.077, 18.597], [9.239, 0.238, 18.451], [8.596, 7.049, 12.916], [2.837, 5.215, 12.489], [10.462, 5.741, 16.223], [9.495, 7.812, 15.0], [6.773, 0.406, 16.948], [1.467, 3.156, 19.036], [2.891, 2.668, 15.212], [8.74, 9.458, 16.442], [5.892, 0.305, 14.535], [8.874, 8.343, 19.983], [3.599, 8.279, 17.408], [1.681, 5.976, 18.754], [3.968, 8.465, 14.106], [8.446, 2.57, 17.12]]}, "run_times": ["melt and quench of 2 cells with the learned potential PET-MAD, 64 runs (164 atoms): 2,105 to 6,146 s each on 4 vCPUs (AMD EPYC, Intel Xeon).", "r²SCAN relaxation, 128 runs (164 atoms): 163 to 2,644 s each on 16 vCPUs (AMD EPYC, Intel Xeon).", "HSE06 single point, 4 runs (164 atoms): 470 to 730 s each on 16 vCPUs (AMD EPYC, Intel Xeon)."]}